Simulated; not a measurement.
{"formula": "YFeO3", "space_group": "Pnma", "property": "relaxed structure and ground state", "method": {"name": "vdW-DF3-opt2", "program": "VASP 6.6.1", "in_general": "The crystal is relaxed with density functional theory in VASP, a plane-wave PAW code, using vdW-DF3-opt2, a nonlocal van der Waals functional, with spin. DFT starts from a learned potential's guess (PET-MAD or PET-OMat) where that lies near the starting structure, and from the starting structure too where the guess goes far. A few collinear magnetic orders are tried wherever a moment survives, and the relaxation keeps the starting symmetry unless such an order lowers it. All this is at 0 K, for perfectly ordered crystals, without zero-point energy, spin–orbit coupling or a Hubbard U. VASP gives the energies, forces and stresses, and our own optimiser moves the atoms and the cell, with the stress corrected for the finite cutoff.", "caveats": ["This functional's exchange is a GGA's, which makes a magnetic insulator's gap far too narrow, or closes it. In our test rev-vdW-DF2 gave NiCl₂ 1.0 eV, where HSE06 gave 4.2."]}, "notes": ["This functional's exchange is a GGA's, which makes a magnetic insulator's gap far too narrow, or closes it. In our test rev-vdW-DF2 gave NiCl₂ 1.0 eV, where HSE06 gave 4.2."], "values": {"volume_Å3_per_atom": 11.15, "density_g_per_cm3": 5.74, "formation_energy_eV_per_atom": -2.651, "band_gap_eV": 0.45, "least_direct_gap_eV": 0.45, "magnetic_order": "antiferromagnetic", "net_spin_moment_μB_per_formula_unit": 0.0, "largest_atomic_spin_moment_μB": 3.48}, "structure": {"cell": {"a": 5.625, "b": 7.556, "c": 5.245}, "sites": [["Y", "4c", 0.0725, 0.25, 0.4806], ["Fe", "4a", 0, 0, 0], ["O", "4c", 0.4598, 0.25, 0.6125], ["O", "8d", 0.1936, 0.5572, 0.691]], "relaxed_in": "vdW-DF3-opt2", "starting_structure": "a measured one from the Crystallography Open Database", "before_relaxation": {"space_group": "Pnma", "cell": {"a": 5.588, "b": 7.595, "c": 5.274}, "sites": [["Y", "4c", 0.0685, 0.25, 0.4821], ["Fe", "4a", 0, 0, 0], ["O", "4c", 0.4603, 0.25, 0.6104], ["O", "8d", 0.1954, 0.5567, 0.6922]]}}, "measured": ["Measured at an unlisted temperature: a = 5.588 Å, b = 7.595 Å and c = 5.274 Å (Acta Crystallographica B, 1995; COD 2101386). The relaxed volume is 0.4% smaller. In the measured cell, the relaxed fractional coordinates put every atom within 0.03 Å of its measured place."], "notes_on_the_results": {"notes": ["Relaxed YFeO₃: space group Pnma, 20 atoms in the primitive cell, 11.15 Å³ per atom, 5.74 g/cm³", "Neighbours: Y has 8 O at 2.23 to 2.66 Å [1 more O at 3.17 Å]. Fe has 6 O (2 at 1.99, 2 at 2.00 and 2 at 2.04 Å) [FeO₆ octahedron]. O1 has 2 Fe at 1.99 Å (143° apart) and 2 Y at 2.23 and 2.29 Å. O2 has 2 Fe at 2.00 and 2.04 Å (144° apart) and 3 Y (1 at 2.27, 1 at 2.48 and 1 at 2.66 Å). The shortest Y–Fe distance is 3.06 Å, Y–Y 3.71 Å and Fe–Fe 3.78 Å.", "Formation energy: −2.651 eV per atom, from hcp Y (space group P6_3/mmc), ferromagnetic bcc Fe (space group Im-3m) and O₂ molecules.", "Magnetism: antiferromagnetic, with no net moment. Spins are opposed in all of the Fe–Fe pairs at 3.78 Å and in all at 3.85 Å. The spins form alternating (110) layers, 2.3 Å apart. The pairs that O bridges at over 140° are Fe–O–Fe at 3.78 Å (143°) and 3.85 Å (144°), all opposed. The moments within atomic spheres, whose radii are about 0.4 of each atom's shortest bond and so grow with it, are Fe ±3.48 μB.", "This is the lowest state found from 31 collinear starts. On one structure close to the final one, rougher runs with fewer k-points give the states these energies in meV per Fe, by the share of Fe–Fe pairs that are opposed: this order (all at 3.78 Å and all at 3.85 Å), −184; none at 3.78 Å and all at 3.85 Å, −96; half at 3.78 Å and half at 3.85 Å, −43; all at 3.78 Å and none at 3.85 Å, −28; parallel, 0. With each relaxed and with the full k-points, this state lies 112 meV per Fe below parallel spins. The list leaves out further states, from −27 up. In the list, the states at −96, −43, −28 and 0 are metals.", "Band gap (vdW-DF3-opt2): 0.45 eV, direct, at the zone-boundary point k = (0, 0.5, 0.5). Here k is in the reciprocal axes of the conventional cell."]}, "run_times": {"this_calculation": ["VASP, vdW-DF3-opt2 single point, 40 runs: from 82 s (20 atoms, 24 k-points, spin-polarised, light settings) to 6.8 h (80 atoms, 75 k-points, spin-polarised) on 32 vCPUs, summing to 17 h.", "The learned potential PET-OMat, finite-difference Hessian to precondition DFT's relaxation, 10 runs: from 6 s (20 atoms) to 38 s (80 atoms) on 4 vCPUs, summing to 2.7 min.", "VASP, vdW-DF3-opt2 relaxation, 9 runs (spin-polarised): from 21 min (20 atoms, 54 k-points, 8 steps) to 5.6 h (40 atoms, 48 k-points, 15 steps) on 32 vCPUs, summing to 22 h.", "VASP, vdW-DF3-opt2 relaxation, unfinished (80 atoms, 24 k-points, spin-polarised): 5.0 h on 32 vCPUs (AMD EPYC).", "VASP, vdW-DF3-opt2 single point with band energies (20 atoms, 96 k-points, bands at 194 k-points, spin-polarised): 24 min on 32 vCPUs (AMD EPYC).", "Together these used 1413 vCPU-hours."]}}